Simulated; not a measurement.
{"formula": "Y2NiSn3", "space_group": "Cm", "property": "relaxed structure and formation energy", "method": {"name": "r²SCAN", "program": "dft", "known_error": "On alloys and other crystals with few anions or none in our tests, it missed measured formation enthalpies by 0.05 eV per atom and volumes by 1.5% on average. Its competing phases and elements may have used any of our builds. Put on one zero, their energies agreed within 0.13 meV per atom in nine of ten, but about one magnetic run in fifty ended in another state."}, "notes": ["A learned potential took the relaxation's first steps, and DFT finished it. No distortion of lower symmetry was looked for, except any that an order of spins or orbitals brings, so the crystal may be unstable against one.", "The values with spin–orbit coupling rest on a further run, with no atom moved. All the others leave it out.", "The hull is built from a list of measured and predicted phases of these elements, in the same method. Most of those were relaxed by a learned potential and then loosely by DFT, which in a few left the potential's cell as it was.", "In our tests the cohesive energies of 22 transition metals missed by 0.4 eV per atom on average, and a compound carries its elements' errors in proportion.", "The states at the Fermi level are averaged over about 0.1 eV.", "A label such as Y1 counts that element's sites, in the structure's order.", "The formation energy is relative to hcp Y (ferromagnetic in r²SCAN, unlike the real metal; the moments lower that metal by about 40 meV per Y atom), ferromagnetic fcc Ni and grey Sn.", "Our list of phases has no other structure of this formula, so none was compared.", "r²SCAN puts grey tin, the reference for Sn, about 0.1 eV per atom too far below white tin, the metal (against the real difference in Mehl et al., arXiv:2010.07168). So a metal's formation energy can be about 0.1 eV too high for each Sn atom, as our fit to measured intermetallics also finds, with a wide scatter. That changes its energy above the hull only where elemental Sn is a competing phase."], "values": {"formation_energy_eV_per_atom": -0.599, "energy_above_hull_meV_per_atom": 85, "cohesive_energy_eV_per_atom": 4.38, "band_gap_eV": 0.0, "states_at_fermi_level_per_eV_per_atom": 0.65, "unenhanced_sommerfeld_coefficient_mJ_per_K2_per_mol_of_atoms": 1.53, "density_g_per_cm3": 7.06, "volume_Å3_per_atom": 23.22, "magnetic_order": "none", "formation_energy_with_spin_orbit_eV_per_atom": -0.599, "band_gap_with_spin_orbit_eV": 0.0, "states_at_fermi_level_with_spin_orbit_per_eV_per_atom": 0.65, "dimensions_of_bonding": 3, "is_polar": true, "nearest_neighbours_Å": {"Ni–Sn": 2.51, "Y–Sn": 3.06}, "neighbours": {"Y1": "9 Sn at 3.16 to 3.63 Å, 3 Ni (2 at 3.47 and 1 at 3.51 Å) and 1 Y at 3.66 Å", "Y2": "8 Sn at 3.06 to 3.48 Å, 3 Ni (1 at 3.07 and 2 at 3.35 Å) and 1 Y at 3.66 Å", "Ni": "4 Sn (3 at 2.51 and 1 at 2.60 Å) and 6 Y at 3.07 to 3.51 Å", "Sn1": "1 Ni at 2.60 Å, 3 Sn (2 at 3.04 and 1 at 3.15 Å) and 6 Y at 3.24 to 3.63 Å", "Sn2": "1 Ni at 2.51 Å, 3 Sn (2 at 3.04 and 1 at 3.15 Å) and 5 Y (2 at 3.06, 2 at 3.16 and 1 at 3.38 Å)", "Sn3": "2 Ni at 2.51 Å (128° apart), 2 Sn at 3.15 Å and 6 Y at 3.19 to 3.48 Å"}, "lowest_mixture_of_other_formulas": [{"formula": "YNiSn2", "space_group": "Pnma", "share_of_atoms": 0.667, "formation_energy_eV_per_atom": -0.6, "structure_is_from": "the Materials Project"}, {"formula": "YSn", "space_group": "Cmcm", "share_of_atoms": 0.333, "formation_energy_eV_per_atom": -0.853, "structure_is_by_analogy": true}], "energy_above_that_mixture_meV_per_atom": 85}, "structure": {"cell": {"a": 11.048, "b": 4.505, "c": 7.254, "beta": 129.5}, "sites": [["Y", "2a", 0, 0, 0], ["Y", "2a", 0.1282, 0, 0.6053], ["Ni", "2a", 0.3819, 0, 0.5502], ["Sn", "2a", 0.3982, 0, 0.2077], ["Sn", "2a", 0.6642, 0, 0.9229], ["Sn", "2a", 0.753, 0, 0.43]], "relaxed_in": "r²SCAN", "before_relaxation": {"source": "a calculated one from the Alexandria database", "space_group": "Cm", "cell": {"a": 11.096, "b": 4.543, "c": 7.264, "beta": 129.27}, "sites": [["Y", "2a", 0, 0, 0], ["Y", "2a", 0.1311, 0, 0.6092], ["Ni", "2a", 0.3827, 0, 0.5561], ["Sn", "2a", 0.4019, 0, 0.2128], ["Sn", "2a", 0.6668, 0, 0.9265], ["Sn", "2a", 0.7534, 0, 0.4307]]}}, "notes_on_the_results": {"notes": ["No lower state came from starting with parallel or opposed spins."]}, "run_times": {"relaxation_and_ground_state": ["The learned potential PET-OMat, first guess at the structure, which DFT may not use (6 atoms): 10 s on 4 vCPUs (AMD EPYC).", "r²SCAN single point, 8 runs (6 atoms): from 20 s (240 k-points, light settings) to 41 s (672 k-points) on 4 vCPUs (Intel Xeon), summing to 4.1 min.", "r²SCAN single point, 5 runs (12 atoms, spin-polarised, light settings): from 11 s to 39 s (both of those: 120 k-points) on 16 vCPUs, summing to 1.8 min.", "r²SCAN relaxation (6 atoms, 288 k-points, 6 steps): 22 s on 16 vCPUs (Intel Xeon).", "r²SCAN single point with band energies (6 atoms, 360 k-points, bands at 429 k-points): 14 s on 16 vCPUs (AMD EPYC).", "r²SCAN single point with density of states (6 atoms, 144 k-points, 1,152-point k-mesh for the density of states): 11 s on 16 vCPUs (AMD EPYC).", "r²SCAN+SOC single point with density of states (6 atoms, 144 k-points, 1,152-point k-mesh for the density of states): 32 s on 16 vCPUs (Intel Xeon).", "Together these used 67 vCPU-minutes."]}}